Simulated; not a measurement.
{"formula": "CrSiF6", "space_group": "P-1", "property": "relaxed structure and formation energy", "method": {"name": "r²SCAN+U (U = 1 eV on Cr)", "program": "dft", "known_error": "On oxides and halides with a U in our tests, it missed measured formation enthalpies by 0.03 eV per atom and volumes by 1% on average. Its competing phases and elements may have used any of our builds. Put on one zero, their energies agreed within 0.13 meV per atom in nine of ten, but about one magnetic run in fifty ended in another state."}, "notes": ["A learned potential took the relaxation's first steps, and DFT finished it. No distortion of lower symmetry was looked for, except any that an order of spins or orbitals brings, so the crystal may be unstable against one.", "The hull is built from a list of measured and predicted phases of these elements, in the same method. Most of those were relaxed by a learned potential and then loosely by DFT, which in a few left the potential's cell as it was.", "The energies of the metals with a U, and of O₂, F₂ and Cl₂, each have a shift that is fitted to measured formation enthalpies.", "In our tests on fluorides of Cr and Co, the method favoured the metal's higher valence by about 0.2 eV per metal atom, which bears on the energy above the hull.", "A label such as F1 counts that element's sites, in the structure's order.", "The formation energy is relative to Cr's fitted energy, diamond Si and F₂'s fitted energy.", "Our list of phases has no other structure of this formula, so none was compared.", "In our tests on five chlorides and bromides, the gap in r²SCAN with a U was up to 1.5 eV too narrow. We have tested no fluoride, whose gap may be several eV too narrow.", "r²SCAN+U can choose the wrong magnetic order, or give one to a crystal that really has none."], "caution": "Some of these results are doubtful; see the notes after them.", "values": {"formation_energy_eV_per_atom": -3.157, "energy_above_hull_meV_per_atom": 0, "band_gap_eV": 2.05, "gap_is_direct": false, "least_direct_gap_eV": 2.08, "density_g_per_cm3": 3.43, "volume_Å3_per_atom": 11.74, "magnetic_order": "ferromagnetic", "kind_of_order_is_decided_in_this_method": false, "net_moment_μB_per_formula_unit": 4.0, "dimensions_of_bonding": 3, "is_polar": false, "nearest_neighbours_Å": {"Si–F": 1.66, "Cr–F": 2.01}, "neighbours": {"Cr": "6 F (2 at 2.01, 2 at 2.02 and 2 at 2.34 Å) [CrF₆ octahedron, uneven bonds, angles 86 to 94°]", "Si": "6 F (2 at 1.66 and 4 at 1.71 Å) [SiF₆ octahedron]", "F1": "1 Si at 1.71 Å and 1 Cr at 2.01 Å (Si–F–Cr 144°)", "F2": "1 Si at 1.71 Å and 1 Cr at 2.02 Å (Si–F–Cr 141°)", "F3": "1 Si at 1.66 Å and 1 Cr at 2.34 Å (Si–F–Cr 143°)"}, "shortest_distances_of_other_pairs_Å": {"Cr–Si": 3.52}, "lowest_mixture_of_other_formulas": [{"formula": "SiF4", "space_group": "I-43m", "share_of_atoms": 0.625, "formation_energy_eV_per_atom": -3.397, "structure_is_from": "the Materials Project"}, {"formula": "CrF3", "space_group": "R-3c", "share_of_atoms": 0.333, "formation_energy_eV_per_atom": -3.044, "structure_is_from": "the Materials Project"}, {"formula": "Cr", "share_of_atoms": 0.042}], "energy_above_that_mixture_meV_per_atom": -19}, "structure": {"cell": {"a": 4.834, "b": 5.013, "c": 5.143, "alpha": 63.45, "beta": 89.63, "gamma": 61.05}, "sites": [["Cr", "1a", 0, 0, 0], ["Si", "1f", 0.5, 0, 0.5], ["F", "2i", 0.1585, 0.1215, 0.2668], ["F", "2i", 0.2664, 0.1283, 0.7222], ["F", "2i", 0.4265, 0.4043, 0.2934]], "relaxed_in": "r²SCAN+U (U = 1 eV on Cr)", "before_relaxation": {"source": "a calculated one from the Alexandria database", "space_group": "P-1", "cell": {"a": 5.011, "b": 5.146, "c": 5.257, "alpha": 62.58, "beta": 89.79, "gamma": 61.08}, "sites": [["Cr", "1a", 0, 0, 0], ["Si", "1f", 0.5, 0, 0.5], ["F", "2i", 0.1723, 0.107, 0.2689], ["F", "2i", 0.2696, 0.1111, 0.7226], ["F", "2i", 0.406, 0.4127, 0.2906]]}}, "notes_on_the_results": {"notes": ["The lowest orders that were compared lie within 1 meV per magnetic atom of each other, so in this method the crystal would order only below about 10 K, if at all, unless other pairs of spins couple more strongly.", "Through its 6 F, Cr shares corners with 6 Si. Through its 6 F, Si shares corners with 6 Cr.", "The relaxed crystal is itself among the listed phases, one built by analogy with a form of FeSiF₆.", "The lowest calculated mixture of competing phases rests on the fitted energy of Cr, with which that metal's compounds are usually off by 0.1 eV for each of its atoms, and seldom by over 0.3. Alloys and other metal-rich compounds of Cr are left out in r²SCAN+U, and one of them might lower the mixture.", "The magnetic order is undecided, since the lowest states are too close to rank with confidence.", "The gap depends on the order: in r²SCAN+U and on the same k-points, another state, with opposed spins and no net moment, has a gap that is 0.07 eV wider.", "Occupations of the d shells' natural orbitals, out of 1 for each spin, with U = 1 eV on Cr: Cr, majority 0.99 × 2, 0.98, 0.97, 0.15 and minority 0.11, 0.06, 0.04, 0.03 × 2.", "The electrons with a U may settle in several states, and this is the lowest that a search found in this cell.", "The band gap is indirect, from the zone-boundary point k = (0, 0.5, 0.5) to a point near k = (0.49, 0.29, 0.5). Both edges of the gap belong to the majority spin. The least direct gap within one spin lies at a point near k = (−0.45, 0.27, 0.47). Here k is in the reciprocal axes of the conventional cell."]}, "run_times": {"relaxation_and_ground_state": ["The learned potential PET-OMat, first guess at the structure, which DFT may not use (8 atoms): 9 s on 4 vCPUs (Intel Xeon).", "r²SCAN+U single point, 11 runs (8 atoms, spin-polarised): from 4 s (48 k-points, light settings) to 11 s (144 k-points, light settings) on 4 vCPUs (AMD EPYC), summing to 91 s.", "r²SCAN+U single point, 10 runs (spin-polarised): from 4 s (16 atoms, 60 k-points, light settings) to 15 s (16 atoms, 224 k-points) on 16 vCPUs (AMD EPYC), summing to 80 s.", "r²SCAN+U search for the lowest filling of the orbitals, 2 runs (8 atoms, 3×3×3 k-mesh, spin-polarised, light settings): 5 to 7 s each on 4 vCPUs (AMD EPYC).", "r²SCAN+U relaxation (8 atoms, 5×5×5 k-mesh, spin-polarised, 8 steps): 12 s on 16 vCPUs (AMD EPYC).", "r²SCAN+U single point with band energies, 2 runs (8 atoms, 448 k-points, spin-polarised): 11 s (bands at 37 k-points) and 14 s (bands at 324 k-points) on 16 vCPUs (AMD EPYC).", "Together these used 39 vCPU-minutes."]}}